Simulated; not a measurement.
{"formula": "Pu3I7Cl", "space_group": "P3m1", "property": "a calculation that gave no result", "of": {"calculation": "harmonic phonons", "settings": {"functional": "r2SCAN", "listed": true}}, "method": {"name": "harmonic phonons, for the crystal as relaxed in r²SCAN+rVV10", "program": "dft"}, "notes": ["The remaining notes are on the crystal's structure and ground state.", "A partly filled 5f shell has several states in r²SCAN, and a calculation can end in one that is up to 0.1 eV per atom above the lowest, with another gap and another ranking of the magnetic orders. In our tests, r²SCAN's volumes for metals with moments on plutonium ran from 6% too small to 10% too large. In our tests, r²SCAN put plutonium's dihalides, Pu₂Cl₅ and Pu₂Br₅ 50 to 150 meV per atom below mixtures of the metal and the trihalide. That is doubtful, since a study of the phase diagram of Pu and PuCl₃ found no lower chloride (Los Alamos report LADC-5728).", "The ground state's moments on plutonium are the spins alone, without the orbital moments that spin–orbit coupling brings. The real moments on plutonium, and their order, may be quite different, and in many such metals they vanish.", "Without a U, r²SCAN+rVV10 can turn an insulating oxide or halide with moments into a metal.", "r²SCAN+rVV10 can give a metal moments that are too large, or that the real one lacks, and can choose the wrong order."], "caution": "The crystal's structure or ground state is in some doubt; see the notes after the results.", "structure": {"cell": {"a": 8.882, "c": 6.834}, "sites": [["Pu", "3d", 0.1701, 0.8299, 0], ["I", "1a", 0, 0, 0.2658], ["I", "3d", 0.4992, 0.5008, 0.2651], ["I", "3d", 0.8317, 0.1683, 0.7491], ["Cl", "1b", "1/3", "2/3", 0.8048]], "relaxed_in": "r²SCAN+rVV10", "starting_structure": "a calculated one from the Alexandria database"}, "ground_state": {"method": "r²SCAN+rVV10", "program": "dft", "energy_above_hull_meV_per_atom": 36, "magnetic_order": "ferromagnetic", "kind_of_order_is_decided_in_this_method": false}, "notes_on_the_results": {"notes": ["It was stopped before it finished.", "The remaining notes are on the crystal's structure and ground state.", "The magnetic order is undecided, since an order that lay near or below parallel spins in rougher runs has no final run on this structure.", "A distortion to a lower symmetry strains the crystal by up to 0.3% and shifts atoms by up to 0.03 Å, which is averaged out in the structure that is given.", "The ground state's Fermi level lies less than 0.1 eV above a gap of about 0.5 eV, with 1 electron between them for every 11 atoms. DFT can miss strong correlation in the 5f bands of plutonium, so the real states at the Fermi level may be quite different."]}, "run_times": {"this_calculation": ["r²SCAN+rVV10 single point (11 atoms, 192 k-points, spin-polarised): 33 min on 16 vCPUs (Intel Xeon).", "r²SCAN+rVV10 single point, 3 runs (11 atoms, 192 k-points, spin-polarised): 28 to 37 min each on 32 vCPUs (Intel Xeon), summing to 93 min.", "r²SCAN+rVV10 single point, with its SCF unconverged, 176 runs (spin-polarised): from 21 min (11 atoms, 192 k-points) to 3.3 h (22 atoms, 96 k-points) on 16 vCPUs, summing to 254 h.", "Together these used 4122 vCPU-hours."]}}